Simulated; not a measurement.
{"formula": "SnSe", "space_group": "Fm-3m", "property": "Seebeck coefficient against doping and temperature", "of": {"carriers": "holes"}, "method": {"name": "Boltzmann equation at a constant relaxation time, on HSE06's bands with spin–orbit coupling, as our own script fitted them to its levels and r²SCAN's", "program": "The DFT code and BoltzTraP2 26.3.1", "known_error": "In our tests on 16 doped crystals with gaps under 1 eV in r²SCAN, it missed 66 measured coefficients by 20 μV/K in the median, and nine in ten by under 70."}, "notes": ["BoltzTraP2 interpolated the bands from 381 k-points that symmetry leaves distinct, and misses further points near the edges by about 1 meV.", "Each mass is that of one parabolic band with as many holes and the same conductivity or Seebeck coefficient. Those are of the holes alone, and count the undoped crystal's own among them.", "While one sign of carrier conducts, the coefficient depends on how the relaxation time changes with energy, and not on its length. The second set of values has scattering in proportion to the density of states, which in doped crystals missed measurements by more, nearly always falling short, and sometimes had the wrong sign.", "Doping only moves the Fermi level in the static crystal's bands, which is crude at 10²¹ per cm³. Phonon drag and polarons are left out, and whether the crystal can be so doped or so heated isn't calculated.", "The remaining notes are on the crystal's structure and ground state.", "A real form can lie above another if it is made at high pressure or temperature. DFT can also misrank two forms, as r²SCAN puts rutile above anatase, and hcp Co above bcc.", "The ground state's two gaps alone don't show whether spin–orbit coupling has inverted the bands."], "caution": "Some of these results are doubtful; see the notes after them.", "structure": {"cell": {"a": 5.982}, "sites": [["Sn", "4a", 0, 0, 0], ["Se", "4b", 0.5, 0.5, 0.5]], "relaxed_in": "r²SCAN+rVV10", "starting_structure": "a calculated one from the Materials Project"}, "values": {"net_doping_per_cm3": [1e+18, 1e+19, 1e+20, 1e+21], "seebeck_coefficient_microvolt_per_K": {"300 K": [212, 248, 80, 43], "600 K": [-22, 92, 145, 73], "900 K": [-10, 23, 165, 98]}, "seebeck_coefficient_with_scattering_by_density_of_states_microvolt_per_K": {"300 K": [221, 229, 62, 13], "600 K": [11, 101, 104, 17], "900 K": [9, 32, 106, 28]}, "conductivity_over_relaxation_time_1e18_per_ohm_m_s": {"300 K": [0.38, 2.3, 19, 150], "600 K": [3.9, 4.2, 18, 140], "900 K": [11, 11, 19, 140]}, "undoped_seebeck_coefficient_microvolt_per_K": {"300 K": -71, "600 K": -36, "900 K": -14}, "undoped_seebeck_coefficient_with_scattering_by_density_of_states_microvolt_per_K": {"300 K": -36, "600 K": -1, "900 K": 6}, "undoped_conductivity_over_relaxation_time_1e18_per_ohm_m_s": {"300 K": 0.31, "600 K": 3.9, "900 K": 11}, "undoped_carriers_of_each_sign_per_cm3": {"300 K": 5.7e+17, "600 K": 8.9e+18, "900 K": 2.9e+19}, "fermi_level_below_the_valence_band_top_eV": {"300 K": [-0.08, -0.02, 0.08, 0.39], "600 K": [-0.09, -0.06, 0.07, 0.38], "900 K": [-0.09, -0.08, 0.03, 0.36]}, "conductivity_mass_in_electron_masses": {"300 K": [0.12, 0.12, 0.15, 0.19], "600 K": [0.14, 0.14, 0.16, 0.2], "900 K": [0.16, 0.16, 0.17, 0.2]}, "seebeck_mass_in_electron_masses": {"300 K": [0.71, 0.69, 0.6, 1.4], "600 K": [0.65, 0.65, 0.66, 1.3], "900 K": [0.73, 0.73, 0.76, 1.2]}, "highest_power_factor_over_relaxation_time_1e10_W_per_m_K2_s": {"300 K": 28, "600 K": 77, "900 K": 130}, "doping_at_that_power_factor_per_cm3": {"300 K": 9e+20, "600 K": 1e+21, "900 K": 9e+20}, "seebeck_coefficient_at_that_power_factor_microvolt_per_K": {"300 K": 45, "600 K": 75, "900 K": 101}, "with_a_coefficient_of_at_least_100_microvolt_per_K": {"highest_power_factor_over_relaxation_time_1e10_W_per_m_K2_s": {"300 K": 17, "600 K": 46}, "doping_at_that_power_factor_per_cm3": {"300 K": 3e+19, "600 K": 3e+20}, "seebeck_coefficient_at_that_power_factor_microvolt_per_K": {"300 K": 169, "600 K": 100}}, "gap_of_these_bands_eV": 0.2}, "ground_state": {"method": "r²SCAN+rVV10", "program": "dft", "energy_above_hull_meV_per_atom": 40, "magnetic_order": "none"}, "notes_on_the_results": {"notes": ["The bands are r²SCAN's, corrected by a fit to HSE06's own levels at 58 k-points. Near the edges the fit misses a point that is left out of it by about 1 meV, on average.", "The bands have a gap of 0.20 eV, against a gap of 0.20 eV in r²SCAN with spin–orbit coupling.", "Within 0.3 eV of their top, the valence bands have maxima at a point near k = (0.52, 0.52, 0.43) (4 valleys). Here k is in the reciprocal axes of the conventional cell. Valleys with a barrier of under 15 meV between them count as one.", "If the real crystal has a gap, even HSE06 may leave it too narrow or closed, since the structure was relaxed without one, which can move the bonds that set it.", "The undoped crystal's own electrons and holes change the coefficient by 10 μV/K or more up to 10¹⁸ per cm³ at 300 K, up to 10¹⁹ at 600 K and up to 10²⁰ at 900 K, and the second set's often at heavier doping and lower temperature too. Those values, of which some even have their sign reversed, hang on the gap, and on giving electrons and holes the same relaxation time.", "The undoped values hang on the gap, and the coefficient above all on the assumption that electrons and holes have the same relaxation time. At 900 K the two sets disagree even in its sign, so the bands alone don't settle it.", "The highest power factor is sought among the dopings of 10¹⁷ to 10²¹ per cm³ that give the coefficient the carriers' own sign, and leave the Fermi level within 0.5 eV of the gap. At 300 and 600 K its coefficient is under 100 μV/K in size, so the carriers' own conduction of heat would leave a poor thermoelectric.", "The remaining notes are on the crystal's structure and ground state.", "The crystal lies 40 meV per atom above another structure of this formula, one from the Materials Project in space group Pnma.", "The ground state's bands, in r²SCAN+rVV10, touch or overlap only slightly, and that functional can close a real gap."]}, "run_times": {"this_property": ["r²SCAN single point, 2 runs (2 atoms): 5 s (6×6×6 k-mesh) and 5 s (9×9×9 k-mesh) on 4 vCPUs (AMD EPYC).", "r²SCAN single point with band energies, 6 runs (2 atoms, 432 k-points): from 4 s (bands at 32 k-points) to 8 s (bands at 417 k-points) on 4 vCPUs (AMD EPYC), summing to 32 s.", "r²SCAN+SOC single point with band energies, 7 runs (2 atoms, 7×7×7 k-mesh): from 5 s (bands at 2 k-points) to 13 s (bands at 136 k-points) on 4 vCPUs (AMD EPYC), summing to 63 s.", "Gaussian-process model of a hybrid's correction to the bands, 3 runs: 2 s each on 4 vCPUs (AMD EPYC), summing to 6 s.", "HSE06+SOC single point with band energies, 2 runs (2 atoms, 5×5×5 k-mesh, light settings): 15 s (bands at 28 k-points) and 19 s (bands at 20 k-points) on 16 vCPUs (AMD EPYC).", "BoltzTraP2, band interpolation and Boltzmann transport (2 atoms, 3 bands, 381 irreducible k-points): 28 s on 4 vCPUs (AMD EPYC).", "BoltzTraP2, band interpolation and search for valleys (2 atoms, 3 bands, 381 irreducible k-points): 25 s on 4 vCPUs (AMD EPYC).", "Together these used 20 vCPU-minutes."]}}